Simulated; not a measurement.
{"formula": "WFe5", "space_group": "P4/mmm", "property": "electric field gradients and quadrupole couplings", "method": {"name": "r²SCAN", "program": "dft", "known_error": "In our tests on 74 crystals, none a known magnet or with a U, 83 quadrupole couplings lay typically 10% from the measured ones, but small ones can be far off, and in four salts with nearly degenerate d orbitals Fe's Mössbauer splittings were mostly 1.6 to 3 times too large."}, "notes": ["The gradients are for atoms at rest. Vzz is the tensor's principal value of largest size. A site's number counts its element's sites in the structure's order.", "Spin–orbit coupling is left out, which can move the gradients at and beside W. In our tests it moved some heavy elements' by next to nothing, and Bi's in Bi₂Se₃ by over half.", "We haven't compared a gradient at W with measurement, so the known error doesn't cover it.", "The gradients are those of the magnetic state, whose order, uneven filling of the orbitals or slight distortion can give a site a gradient or an asymmetry that the structure's symmetry forbids. Where it makes a site's atoms differ, the largest is given.", "The remaining notes are on the crystal's structure and ground state.", "r²SCAN puts the magnetic metals Cr, Fe and Co too low in energy beside many of their compounds, so one that has been made can seem unstable, most of all where that element is among its competing phases.", "r²SCAN can give a metal moments that are too large, or that the real one lacks, and can choose the wrong order."], "caution": "Some of these results are doubtful; see the notes after them.", "structure": {"cell": {"a": 2.901, "c": 8.732}, "sites": [["W", "1a", 0, 0, 0], ["Fe", "1d", 0.5, 0.5, 0.5], ["Fe", "2g", 0, 0, 0.3377], ["Fe", "2h", 0.5, 0.5, 0.1792]], "relaxed_in": "r²SCAN", "starting_structure": "a calculated one from the Alexandria database"}, "values": {"sites": {"W": {"Vzz_1e21_V_per_m2": 8.05, "asymmetry": 0.0}, "Fe1": {"Vzz_1e21_V_per_m2": 0.1, "asymmetry": 0.0, "Vzz_axis": "along c"}, "Fe2": {"Vzz_1e21_V_per_m2": 0.24, "asymmetry": 0.0, "Vzz_axis": "along c"}, "Fe3": {"Vzz_1e21_V_per_m2": -0.28, "asymmetry": 0.0, "Vzz_axis": "along c"}}}, "ground_state": {"method": "r²SCAN", "program": "dft", "energy_above_hull_meV_per_atom": 72, "magnetic_order": "ferromagnetic"}, "notes_on_the_results": {"notes": ["By Löwdin's projections, Fe1's d orbitals hold 6.76 electrons, and dxy + dx²−y² − (dxz + dyz)/2 − dz² is +0.01, with z along the axis of Vzz; Fe2's d orbitals hold 6.76 electrons, and dxy + dx²−y² − (dxz + dyz)/2 − dz² is +0.01, with z along the axis of Vzz; Fe3's d orbitals hold 6.80 electrons, and dxy + dx²−y² − (dxz + dyz)/2 − dz² is +0.01, with z along the axis of Vzz. These counts move charge from anions to cations, so they compare only between sites with like neighbours, and to about 0.03 electron. A positive imbalance makes Vzz more positive, but uneven p orbitals, which aren't counted, often outweigh it.", "At W, a coarser mesh of k-points may change the gradient by up to a quarter, or by 0.04 × 10²¹ V/m² where it is small."]}, "run_times": {"this_property": ["r²SCAN single point with electric field gradients, 2 runs (6 atoms, spin-polarised): 28 s (2,420 k-points) and 55 s (5,292 k-points) on 16 vCPUs (AMD EPYC).", "r²SCAN single point (6 atoms, 1,152 k-points, spin-polarised): 67 s on 4 vCPUs (AMD EPYC).", "Together these used 27 vCPU-minutes."]}}